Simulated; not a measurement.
{"formula": "LaPdIn4", "space_group": "Cmcm", "property": "surface energy and work function", "of": {"face": "(0 1 0)", "termination": "half a plane of In, with In at 1.19 Å beneath it as cut"}, "method": {"name": "r²SCAN on a slab", "program": "dft", "known_error": "In our r²SCAN tests, work functions were 0.2 eV too low on average and up to 0.7 (37 faces of 16 crystals), and five elements' mean surface energies within 21% of measurement; compounds' are untested."}, "notes": ["The surface stress is rough: in our test on one face of a metal, it went from 0.8 to 1.9 N/m with the mesh and the thickness.", "The cut leaves half of one plane on each side, and a face that ends in a whole plane can have very different values.", "The cut breaks 17.7 In–In (3.17 to 3.18 Å) and 17.7 La–In (3.23 to 3.58 Å) bonds per nm², for the two new faces together.", "The slab is bare and stoichiometric. A learned potential (PET-OMat) chose its cut and starting positions, from which r²SCAN relaxed it. A reconstruction may have been missed, and no other thickness was tried."], "values": {"surface_energy_J_per_m2": 0.84, "work_function_eV": 4.09, "tensile_surface_stress_averaged_over_directions_N_per_m": 0.9, "outer_atoms_move_out_from_slab_middle_A": {"In": -0.23}}, "structure": {"cell": {"a": 4.593, "b": 17.072, "c": 7.385}, "sites": [["La", "4c", 0, 0.3809, 0.25], ["Pd", "4c", 0, 0.725, 0.25], ["In", "4a", 0, 0, 0], ["In", "4c", 0, 0.5699, 0.25], ["In", "8f", 0, 0.1844, 0.05]], "relaxed_in": "r²SCAN", "starting_structure": "a calculated one from the Open Quantum Materials Database", "slab": {"atoms": 48, "thickness_A": 17.1, "surface_cell": {"a": 7.39, "b": 9.19, "gamma": 90.0}}}, "ground_state": {"method": "r²SCAN", "program": "dft", "energy_above_hull_meV_per_atom": 0, "magnetic_order": "none"}, "notes_on_the_results": {"notes": ["Another cut of this face gives 0.89 J/m², as the mean of its two sides."]}, "run_times": {"this_property": ["The learned potential PET-OMat, first guess at the structure, which DFT may not use (12 atoms): 12 s on 4 vCPUs (AMD EPYC).", "The learned potential PET-OMat, screening and relaxations of candidate slabs, 3 runs (at most 112 atoms): from 41 s (1 face) to 5.0 min (14 faces) on 16 vCPUs (AMD EPYC), summing to 6.4 min.", "r²SCAN relaxation in a fixed cell, 4 runs (cell with vacuum): from 69 s to 3.2 min (both of those: 48 atoms, 20 k-points, 6 steps) on 16 vCPUs (Intel Xeon), summing to 7.0 min.", "r²SCAN single point, 8 runs: from 48 s (12 atoms, 768 k-points) to 1.8 min (60 atoms, 32 k-points, cell with vacuum) on 16 vCPUs, summing to 10 min.", "Together these used 6.3 vCPU-hours.", "These runs were for 4 cuts of its faces together."]}}